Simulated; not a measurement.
{"formula": "Bi4SiTe7", "space_group": "P-3m1", "property": "phonon spectrum", "method": {"name": "harmonic phonons by finite displacements in r²SCAN+rVV10", "program": "Our DFT code for the forces and phonopy 4.13 for the interpolation, with our own scripts for the force constants and sums", "known_error": "In our tests of r²SCAN, 11 of 136 crystals with a measured structure had an imaginary mode, and in 7 crystals whose lowest mode was at 20i to 73i cm⁻¹, VASP's lay within 9 cm⁻¹ of it."}, "notes": ["The force constants are from frozen waves at 4 distinct wavevectors, on a superlattice that is at least 8 Å across.", "The LO–TO splitting is from Born charges and ε∞ found by perturbation theory in our DFT code with r²SCAN.", "The optical frequencies at Γ are without the shift of the longitudinal modes.", "The zone's boundary is listed only where a wave doubles the cell.", "The dispersion's lines are in the reciprocal axes of the conventional cell, and run from Γ up to the wave that doubles the primitive cell. A point with * is interpolated, which is least sure for the lowest branches, and can make a real mode imaginary. At ζ = 0 the longitudinal modes have their shift for that direction. On a superlattice under 10 Å across, a low mode with * can be off by half or more, as one was in our test of HfVGe.", "A negative frequency is an imaginary one.", "The vibrations are calculated without spin–orbit coupling, which can shift them with such heavy atoms.", "The remaining notes are on the crystal's structure and ground state.", "Without spin–orbit coupling, the gap in r²SCAN+rVV10 of a compound of Pb, Bi or Po can be far wider than the real one, as it is in PbTe and Bi₂Te₃.", "With spin–orbit coupling a gap in r²SCAN+rVV10 is usually too narrow, so it needn't be nearer the real one than the gap without."], "caution": "Some of these results are doubtful; see the notes after them.", "structure": {"cell": {"a": 4.336, "c": 24.426}, "sites": [["Bi", "2d", "1/3", "2/3", 0.1502], ["Bi", "2d", "1/3", "2/3", 0.4154], ["Si", "1a", 0, 0, 0], ["Te", "1b", 0, 0, 0.5], ["Te", "2c", 0, 0, 0.2217], ["Te", "2d", "1/3", "2/3", 0.6559], ["Te", "2d", "1/3", "2/3", 0.936]], "relaxed_in": "r²SCAN+rVV10", "starting_structure": "a calculated one from the Alexandria database"}, "values": {"has_imaginary_modes": true, "most_imaginary_frequency_cm-1": -25, "most_imaginary_at": "L", "highest_frequency_cm-1": 226, "optical_frequencies_at_gamma_cm-1": [-19, -19, 21, 21, 22, 28, 28, 38, 38, 43, 60, 69, 69, 76, 76, 87, 98, 98, 104, 104, 105, 105, 109, 109, 116, 117, 121, 121, 138, 147, 149, 150, 222], "highest_longitudinal_frequency_at_gamma_cm-1": 226, "frequencies_at_zone_boundary_cm-1": {"L": [-25, 25, 31, 38, 43, 44, 47, 50, 53, 53, 57, 61, 67, 71, 80, 85, 86, 87, 90, 93, 100, 102, 102, 103, 104, 104, 108, 110, 111, 112, 114, 117, 122, 127, 134, 198], "M": [-25, 25, 31, 38, 43, 44, 48, 51, 52, 52, 56, 61, 67, 71, 81, 85, 86, 86, 90, 93, 100, 101, 103, 103, 104, 104, 108, 110, 111, 111, 114, 117, 123, 127, 134, 198], "A": [-15, -15, 11, 11, 14, 15, 18, 18, 29, 29, 38, 38, 44, 59, 70, 70, 74, 74, 91, 99, 99, 104, 104, 106, 106, 109, 109, 117, 119, 121, 121, 145, 148, 149, 150, 226]}, "dispersion_cm-1": {"(ζ, 0, 0)": {"ζ = 0": [-19, 0, 0, 0, 14, 21, 22, 28, 28, 38, 38, 43, 60, 64, 69, 75, 76, 87, 98, 98, 103, 104, 105, 105, 109, 109, 116, 116, 117, 121, 138, 147, 149, 150, 150, 222], "ζ = 1/4*": [33, 35, 37, 38, 40, 41, 43, 45, 56, 57, 58, 63, 66, 74, 78, 85, 85, 90, 95, 96, 98, 99, 99, 101, 103, 104, 112, 115, 118, 119, 129, 131, 133, 135, 168, 204], "ζ = 1/2": [-25, 25, 31, 38, 43, 44, 48, 51, 52, 52, 56, 61, 67, 71, 81, 85, 86, 86, 90, 93, 100, 101, 103, 103, 104, 104, 108, 110, 111, 111, 114, 117, 123, 127, 134, 198]}, "(ζ, ζ, 0)": {"ζ = 0": [-19, 0, 0, 0, 14, 21, 22, 28, 28, 38, 38, 43, 60, 64, 69, 75, 76, 87, 98, 98, 103, 104, 105, 105, 109, 109, 116, 116, 117, 121, 138, 147, 149, 150, 150, 222], "ζ = 1/3*": [40, 40, 41, 41, 49, 49, 52, 52, 65, 67, 67, 79, 79, 80, 81, 86, 92, 92, 94, 94, 94, 99, 99, 102, 103, 104, 104, 107, 107, 108, 118, 120, 120, 121, 134, 134], "ζ = 1/2": [-25, 25, 31, 38, 43, 44, 48, 51, 52, 52, 56, 61, 67, 71, 81, 85, 86, 86, 90, 93, 100, 101, 103, 103, 104, 104, 108, 110, 111, 111, 114, 117, 123, 127, 134, 198]}, "(0, 0, ζ)": {"ζ = 0": [-19, -19, 0, 0, 0, 21, 21, 22, 28, 28, 38, 38, 43, 60, 69, 69, 76, 76, 91, 98, 98, 104, 104, 105, 105, 109, 109, 117, 119, 121, 121, 145, 148, 149, 150, 226], "ζ = 1/4*": [-17, -17, 6, 6, 8, 20, 20, 20, 29, 29, 38, 38, 44, 59, 70, 70, 75, 75, 91, 99, 99, 104, 104, 105, 105, 109, 109, 117, 119, 121, 121, 145, 148, 149, 150, 226], "ζ = 1/2": [-15, -15, 11, 11, 14, 15, 18, 18, 29, 29, 38, 38, 44, 59, 70, 70, 74, 74, 91, 99, 99, 104, 104, 106, 106, 109, 109, 117, 119, 121, 121, 145, 148, 149, 150, 226]}}, "density_of_states": {"bin_width_cm-1": 20, "percent_of_modes": [1, 10, 19, 10, 21, 24, 10, 1, 1, 2, 1, 0], "percent_imaginary": 0.2}, "mean_frequency_cm-1": null, "zero_point_energy_meV_per_atom": null, "vibrational_entropy_J_per_K_mol_atoms": null, "isochoric_heat_capacity_J_per_K_mol_atoms": null}, "ground_state": {"method": "r²SCAN+rVV10", "program": "our DFT code", "energy_above_hull_meV_per_atom": 76, "magnetic_order": "none"}, "notes_on_the_results": {"notes": ["There are imaginary modes at 4 of the 4 wavevectors that were calculated. The lowest calculated mode is 25i cm⁻¹ at L. It has 48% of its kinetic energy on Bi and 45% on Si, and moves the atoms mostly perpendicular to c. Si moves furthest. So the crystal would distort at 0 K, unless zero-point motion prevents it. Heat can make such a structure stable, which harmonic phonons can't show.", "The sums over the modes don't count as values, since they need every mode to be real. With every imaginary mode, which is 0.2% of all, taken as a real one of the same size, the sums over the zone give a mean frequency of 87 cm⁻¹, a zero-point energy of 16.1 meV per atom, and at 298 K an entropy of 49.4 and a heat capacity of 24.5 J/(K·mol of atoms)."]}, "run_times": {"this_property": ["Our DFT code, r²SCAN+rVV10 single point, 47 runs: from 11 s (12 atoms, 200 k-points) to 2.8 min (24 atoms, 100 k-points) on 16 vCPUs (AMD EPYC), summing to 64 min.", "Our DFT code, r²SCAN DFPT permittivity and Born charges with their ground state (12 atoms, 144 k-points, 288-point k-mesh for the density and further k-points of its own for the field's response): 1.7 min on 16 vCPUs (AMD EPYC).", "phonopy, phonon spectrum and thermal properties from given force constants (12 atoms): 4 s on 4 vCPUs (AMD EPYC).", "phonopy, phonon density of states from given force constants (12 atoms): 3 s on 4 vCPUs (AMD EPYC).", "phonopy, phonon dispersion from given force constants (12 atoms): 3 s on 4 vCPUs (AMD EPYC).", "Together these used 17 vCPU-hours."]}}